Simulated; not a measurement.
{"formula": "GaAl3O6", "space_group": "R-3", "property": "large polarons", "method": {"name": "r²SCAN, by Fröhlich's model and Feynman's solution of it, from the band masses, the Born charges and the vibrations at Γ", "program": "dft", "known_error": "In our tests on six simple semiconductors and halides, the electrons' coupling lay within 20% of the value that follows from measurements in five (listed by Devreese, arXiv:cond-mat/0004497) and was half of it in CuCl (whose measured phonon we took from memory), and holes, edges of d or f bands and compounds of Pb, Bi or Po weren't tested."}, "notes": ["Masses are in electron masses, at the polar phonons' energy from each band edge, and α is the Fröhlich coupling. The model leaves out short-range forces, which can trap a carrier whatever its α.", "Here k is in the reciprocal vectors of the cell that is given.", "The remaining notes are on the crystal's structure and ground state.", "The gap in r²SCAN is typically 20 to 30% too narrow, by our tests."], "values": {"electron_frohlich_coupling": 1.59, "electron_polaron_binding_meV": 159, "electron_polaron_mass_m_e": 0.55, "hole_frohlich_coupling": 5.0, "hole_polaron_binding_meV": 530, "hole_polaron_mass_m_e": null, "mean_longitudinal_polar_phonon_meV": 98}, "structure": {"cell": {"a": 4.816, "c": 26.233}, "sites": [["Ga", "6c", 0, 0, 0.0722], ["Al", "6c", 0, 0, 0.1751], ["Al", "6c", 0, 0, 0.3246], ["Al", "6c", 0, 0, 0.4272], ["O", "18f", 0.0011, 0.3114, 0.1259], ["O", "18f", 0.0115, 0.7051, 0.3746]], "relaxed_in": "r²SCAN", "starting_structure": "an ordered model of a disordered alloy, made by putting other elements into a structure from the Materials Project or the Crystallography Open Database and relaxing it with the learned potential PET-OMat"}, "ground_state": {"method": "r²SCAN", "program": "dft", "energy_above_hull_meV_per_atom": 13, "magnetic_order": "none"}, "notes_on_the_results": {"notes": ["ε∞ is 3.28 and ε₀ is 10.9, and 1/ε∞ − 1/ε₀, as a mean over directions, is 0.213. The longitudinal polar modes that screen most lie at about 105 meV.", "Electrons, at Γ: the conductivity mass is 0.41, and α uses ⟨√m⟩² = 0.40. Summed over the polar modes, α is 1.59, and with a mean phonon of 98 meV the length √(ħ/2mω) is 9.9 Å. The polaron is bound by 159 meV, and its mass is 0.55.", "Holes, at a point near k = (0.13, 0.15, 0.17): the conductivity mass is 4.2, and α uses ⟨√m⟩² = 4.0. Summed over the polar modes, α is 5.00, and with a mean phonon of 98 meV the length √(ħ/2mω) is 3.1 Å. The polaron is bound by 530 meV, and its mass is 19. With the band's anisotropy, the coupling adds to the polaron's mass, to first order, as α = 5.63 would in a round band. By direction and band, the masses run from about 1.9 to 9.0 or more, so one mass stands for them only roughly. The polaron's mass counts as no value, since at so strong a coupling it rises steeply with any error in α, and the carrier may trap itself.", "Each band within 0.12 eV of an edge is calculated out to 0.4 Å⁻¹ from it, and interpolated smoothly between the calculated directions. The conductivity mass is from the carriers' mean squared speed in those bands, by Boltzmann's weights. Their kT is set to two fifths of the phonons' energy, so that a parabolic band's current would be carried at that energy.", "For the coupling and the range of masses, a band is taken as a parabola in each direction, which understates α and the polaron's mass where it flattens further out. Where it doesn't reach the phonons' energy, the parabola is fitted where it comes nearest to that, and is rough. In the coupling, a split-off band counts by its Boltzmann factor at 300 K, or is left out if it's over 0.04 eV away and flat in some direction. A polaron's mass is the conductivity mass times the factor that Feynman's whole solution gives for the ellipsoid that best fits its band."]}, "run_times": {"this_property": ["r²SCAN DFPT Γ-point phonons, permittivity and Born charges with their ground state (20 atoms, 50 k-points, 50-point k-mesh for the density and further k-points of its own for the field's response): 23 s on 16 vCPUs (AMD EPYC).", "r²SCAN single point with band energies, 2 runs (20 atoms, 50 k-points): 8 s (bands at 77 k-points) and 15 s (bands at 393 k-points) on 16 vCPUs (AMD EPYC).", "r²SCAN single point with band energies (20 atoms, 50 k-points, bands at 1 k-point): 6 s on 4 vCPUs (AMD EPYC).", "Together these used 13 vCPU-minutes."]}}